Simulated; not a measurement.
{"formula": "Cs3RbAu6S5", "space_group": "P31m", "property": "Bader charges", "method": {"name": "r²SCAN+rVV10, with Bader's analysis of the density", "program": "our DFT code", "known_error": "In our tests on over 100 crystals, our DFT code's and VASP's mean charges of an element differed by 0.01 e in the median, and by about 0.3 e at most, in perchlorates, where our DFT code's match a calculation with all the electrons."}, "notes": ["Sites are numbered by element in the order of the structure's list, and are given only where an element's atoms differ by 0.05 e or more.", "A Bader charge is not an oxidation state: in a salt it's usually smaller, and in an alloy it also counts how the atoms share the space.", "Our own script averages the atoms' charges, and gives any maximum of the density on a bond between two like atoms of a non-metal or metalloid to those atoms.", "The values leave out spin–orbit coupling.", "The remaining notes are on the crystal's structure and ground state.", "The gap in r²SCAN+rVV10 is typically 20 to 30% too narrow, by our tests."], "values": {"mean_charges_e": {"Cs": 0.81, "Rb": 0.84, "Au": -0.03, "S": -0.63}, "charges_of_unlike_sites_e": {"S1": -0.52, "S2": -0.7}, "mean_basin_volumes_Å3": {"Cs": 35.9, "Rb": 30.7, "Au": 30.5, "S": 28.7}}, "structure": {"cell": {"a": 10.279, "c": 5.075}, "sites": [["Cs", "3c", 0.4018, 0, 0], ["Rb", "1a", 0, 0, 0.2799], ["Au", "6d", 0.1702, 0.7211, 0.5214], ["S", "2b", "1/3", "2/3", 0.2966], ["S", "3c", 0.7626, 0, 0.75]], "relaxed_in": "r²SCAN+rVV10", "starting_structure": "a calculated one, made by putting other elements into a structure from the Materials Project or the Crystallography Open Database and relaxing it with the learned potential PET-OMat"}, "ground_state": {"method": "r²SCAN+rVV10", "program": "our DFT code", "energy_above_hull_meV_per_atom": 8, "magnetic_order": "none"}, "run_times": {"this_property": ["Our DFT code, r²SCAN+rVV10 single point with Bader charges (15 atoms, 128 k-points): 26 s on 16 vCPUs (Intel Xeon)."]}}